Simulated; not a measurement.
{"formula": "Tl2SnF4", "space_group": "P2_1/m", "property": "spin–orbit splittings at the band edges", "method": {"name": "r²SCAN with spin–orbit coupling", "program": "dft", "known_error": "In our tests on 11 semiconductors with no atom heavier than tellurium, r²SCAN's split-off energies were typically 5% under the measured ones (in Carrier and Wei, arXiv:cond-mat/0403409), while its gaps are usually too narrow, and its spin splittings have had only one test against measurement (Sakano et al., arXiv:1205.3005)."}, "notes": ["The bands, and so the gap, were made self-consistent with spin–orbit coupling, with no atom moved.", "The crystal has an inversion, which with time reversal keeps every level twofold, so no band's spins are split.", "Coordinates of k are in the reciprocal axes of the conventional cell.", "The remaining notes are on the crystal's structure and ground state.", "Without spin–orbit coupling, the gap in r²SCAN of a halide of Tl or Pb is typically about 10% too narrow."], "values": {"r²SCAN_gap_without_the_coupling_eV": 2.64, "r²SCAN_gap_with_the_coupling_eV": 2.58, "valence_top_at": "zone-boundary point k = (0.5, 0, −0.5)", "conduction_bottom_at": "Γ", "valence_spin_splitting_meV": 0, "valence_spin_splitting_coefficient_α_eV_Å": 0, "conduction_spin_splitting_meV": 0, "conduction_spin_splitting_coefficient_α_eV_Å": 0}, "structure": {"cell": {"a": 6.515, "b": 6.106, "c": 7.936, "beta": 115.44}, "sites": [["Tl", "2e", 0.1066, 0.25, 0.1611], ["Tl", "2e", 0.7581, 0.25, 0.5137], ["Sn", "2e", 0.3958, 0.25, 0.8444], ["F", "2e", 0.3387, 0.25, 0.571], ["F", "2e", 0.7602, 0.25, 0.8512], ["F", "4f", 0.1294, 0.0136, 0.74]], "relaxed_in": "r²SCAN", "starting_structure": "a calculated one from the Alexandria database"}, "ground_state": {"method": "r²SCAN", "program": "dft", "energy_above_hull_meV_per_atom": 43, "magnetic_order": "none"}, "notes_on_the_results": {"notes": ["Without the coupling, neither edge is a threefold level that lies clear of the other bands, so no split-off energy is given."]}, "run_times": {"this_property": ["r²SCAN+SOC single point with band energies (14 atoms, 36 k-points, with a search for the band edges over many further k-points): 11 s on 16 vCPUs (Intel Xeon)."]}}